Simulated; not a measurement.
{"formula": "SrMgF4", "space_group": "Cmc2_1", "property": "point defect", "of": {"defect": "Li on Sr's site"}, "method": {"name": "HSE06 supercell at one k-point, with the atoms held where r²SCAN left them after a search in PBEsol, and corrected for its size", "program": "VASP 6.6.1, with our DFT code for the band gap and the permittivities, and pydefect 0.10.1 for the correction", "known_error": "Only two deep acceptors' levels were checked, which were 0.06 and 0.13 eV deeper than measured; it binds localised holes less deeply than our study in r²SCAN, by up to 2 eV in the widest gaps."}, "notes": ["Charges from +3 to −1 were calculated, in a supercell of 72 atoms whose images lie 10.9 Å apart. There, at one mean-value k-point, away from Γ, VASP relaxed 17 defect structures with PBEsol, and then, with r²SCAN, the best at each charge that the defect held. A relaxation stops, often at its first step in the second functional, once it is predicted to gain under 4 meV more in the first or 8 meV in the second, and that gain is counted. One that runs out of steps may have up to 50 meV left. The size correction (after Kumagai and Oba) uses a static permittivity of 6.8 to 16.4 by axis.", "This Li has no valence electron left to give once the defect's charge is −1, so at +1 the further holes are on the host's atoms. Only the nearest neighbours are listed, so longer bonds may be left out.", "The remaining notes are on the crystal's structure and ground state.", "The gap of a halide in r²SCAN is typically 25 to 35% too narrow, by our tests."], "caution": "Some of these results are doubtful; see the notes after them.", "values": {"host_band_gap_eV": 9.12, "stable_charges": [1, 0, -1], "further_charges_may_be_stable": true, "transition_levels": [{"charges": "+1/0", "above_valence_band_eV": 0.87, "below_conduction_band_eV": 8.25}, {"charges": "0/-1", "above_valence_band_eV": 1.21, "below_conduction_band_eV": 7.91}]}, "structure": {"cell": {"a": 3.942, "b": 14.403, "c": 5.61}, "sites": [["Sr", "4a", 0, 0.1578, 0], ["Mg", "4a", 0, 0.4156, 0.0532], ["F", "4a", 0, 0.0844, 0.5743], ["F", "4a", 0, 0.2984, 0.2457], ["F", "4a", 0, 0.3384, 0.7684], ["F", "4a", 0, 0.4659, 0.3888]], "relaxed_in": "r²SCAN", "starting_structure": "a measured one from the Crystallography Open Database"}, "ground_state": {"method": "r²SCAN", "program": "our DFT code", "energy_above_hull_meV_per_atom": 18, "magnetic_order": "none"}, "notes_on_the_results": {"notes": ["VASP then ran HSE06 on three of the defect's structures and on the perfect cell, with the atoms held. Those are the states that were stable in r²SCAN or might become so, and the hybrid hasn't tested any other charge. The valence-band top is the perfect cell's highest level, moved by r²SCAN's step from its k-point to the true top, and the gap of 9.1 eV is HSE06's by our DFT code.", "As the Fermi level rises through the gap, the defect's charge goes from +1 to 0, then −1. (+1/0) lies 0.87 eV above the valence-band top and 8.25 eV below the conduction-band bottom. (0/−1) lies 1.21 eV above the valence-band top and 7.91 eV below the conduction-band bottom.", "Counting from the valence-band top, the study from r²SCAN's energies, in the same gap, has (0/−1) at 2.70 eV. That study's energy at a charge of 0 isn't plain r²SCAN's, whose self-interaction tends to spread a carrier. The trapped hole's energy is taken from its orbital, as calculated in the same structure without that carrier.", "At a charge of −1, it has 4 F at 1.94 to 2.00 Å, where Sr had 9 F at 2.45 to 2.91 Å (of which 5 F are now 3.00 to 3.58 Å away), and lies 1.0 Å off the site. At a charge of 0, with one unpaired electron and 96% of the atoms' spin on two F, it has 4 F at 1.92 to 1.98 Å, where Sr had 9 F at 2.45 to 2.91 Å (of which 5 F are now 2.80 to 3.51 Å away), and lies 1.1 Å off the site. At a charge of +1, it has 5 F at 1.94 to 2.41 Å, where Sr had 9 F at 2.45 to 2.91 Å (of which 4 F are now 3.00 to 3.33 Å away), and lies 1.2 Å off the site, and one F atom has moved 1.8 Å off its site.", "With self-interaction taken out, the study in r²SCAN traps a hole 2.70 eV from the valence-band top, at a charge of 0. Methods can differ by half an eV or more on such a carrier, even on one structure.", "No starting structure put a second hole into the first one's distortion, so a state with two may lie lower than any here, which would deepen its level or add one.", "In the study in r²SCAN, the last hole at a charge of +1 is bound hardly more deeply, if at all, than one that traps itself in the perfect crystal, which gains 2.20 eV with its self-interaction avoided. So it may belong or pass to the host, and that charge may not be stable. HSE06 often makes so wide a gap too narrow, by a few tenths of an eV or, in the widest, by over 2 eV, so levels may lie further from one edge or both than is given, and one just inside the true gap may be missed.", "Another form of this crystal is 2 meV per atom lower, so this one may be unstable to a distortion that this supercell can't hold."]}, "run_times": {"this_property": ["Our DFT code, r²SCAN single point (12 atoms, 60 k-points): 10 s on 4 vCPUs (AMD EPYC).", "Our DFT code, HSE06 single point with band energies (12 atoms, 36 k-points, bands at 3 k-points): 34 s on 16 vCPUs (AMD EPYC).", "Our DFT code, r²SCAN single point with band energies (12 atoms, 144 k-points, bands at 4 k-points): 12 s on 4 vCPUs (AMD EPYC).", "Our DFT code, r²SCAN DFPT Γ-point phonons, permittivity and Born charges with their ground state (12 atoms, 60 k-points, further k-points of its own for the field's response): 22 s on 16 vCPUs (AMD EPYC).", "pydefect, finite-size charge corrections, 27 runs: 2 to 3 s each on 4 vCPUs, summing to 59 s.", "Its runs, timed or not, include those on the perfect crystal, and the semilocal search for the defect's structures."]}}